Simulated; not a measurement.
{"formula": "SrBiCuS3", "space_group": "Cmcm", "property": "phonon spectrum", "method": {"name": "harmonic phonons by finite displacements in r²SCAN", "program": "Our DFT code for the forces and phonopy 4.13 for the interpolation, with our own scripts for the force constants and sums", "known_error": "In our tests of r²SCAN, 11 of 136 crystals with a measured structure had an imaginary mode, and in 7 crystals whose lowest mode was at 20i to 73i cm⁻¹, VASP's lay within 9 cm⁻¹ of it."}, "notes": ["The force constants are from frozen waves at 6 distinct wavevectors, on a superlattice that is at least 7 Å across.", "The LO–TO splitting is from Born charges and ε∞ found by perturbation theory in our DFT code with r²SCAN.", "The optical frequencies at Γ are without the shift of the longitudinal modes.", "The zone's boundary is listed only where a wave doubles the cell.", "The dispersion's lines are in the reciprocal axes of the conventional cell, and run from Γ up to the wave that doubles the primitive cell. A point with * is interpolated, which is least sure for the lowest branches, and can make a real mode imaginary. At ζ = 0 the longitudinal modes have their shift for that direction. On a superlattice under 10 Å across, a low mode with * can be off by half or more, as one was in our test of HfVGe.", "A negative frequency is an imaginary one.", "Wavevectors q are in the reciprocal axes of the conventional cell. After ≡ comes the shortest equivalent one.", "The vibrations are calculated without spin–orbit coupling, which can shift them with such heavy atoms.", "The remaining notes are on the crystal's structure and ground state.", "r²SCAN puts Cu's and Ag's filled d levels too high, so such a compound's gap is typically 0.6 to 1.1 eV too narrow, and can close.", "With spin–orbit coupling a gap in r²SCAN is usually too narrow, so it needn't be nearer the real one than the gap without."], "caution": "Some of these results are doubtful; see the notes after them.", "structure": {"cell": {"a": 3.994, "b": 13.014, "c": 10.488}, "sites": [["Sr", "4c", 0, 0.2515, 0.25], ["Bi", "4a", 0, 0, 0], ["Cu", "4c", 0, 0.531, 0.25], ["S", "4c", 0, 0.9242, 0.25], ["S", "8f", 0, 0.3587, 0.5719]], "relaxed_in": "r²SCAN", "starting_structure": "a calculated one, made by putting other elements into a structure from the Materials Project or the Crystallography Open Database and relaxing it with the learned potential PET-OMat"}, "values": {"has_imaginary_modes": true, "most_imaginary_frequency_cm-1": -30, "most_imaginary_at": "q = (1, 0, 0) ≡ (0, 1, 0)", "highest_frequency_cm-1": 278, "optical_frequencies_at_gamma_cm-1": [35, 45, 47, 52, 64, 69, 72, 73, 87, 89, 91, 91, 104, 115, 118, 126, 135, 145, 165, 189, 193, 196, 201, 212, 214, 219, 223, 245, 246, 250, 255, 270, 272], "highest_longitudinal_frequency_at_gamma_cm-1": 278, "frequencies_at_zone_boundary_cm-1": {"q = (1, 0, 0) ≡ (0, 1, 0)": [-30, 31, 35, 38, 56, 58, 64, 67, 71, 78, 78, 83, 85, 87, 92, 105, 123, 127, 131, 139, 145, 163, 184, 192, 197, 199, 204, 209, 222, 233, 251, 255, 266, 267, 272, 273], "q = (0, 0, 1/2)": [20, 20, 28, 28, 50, 50, 58, 58, 74, 74, 79, 79, 90, 90, 93, 93, 122, 122, 127, 127, 185, 185, 190, 190, 212, 212, 219, 219, 219, 219, 252, 252, 262, 262, 272, 272], "q = (1, 0, 1/2) ≡ (0, 1, 1/2)": [31, 31, 33, 33, 57, 57, 60, 60, 74, 74, 86, 86, 86, 86, 95, 95, 126, 126, 129, 129, 183, 183, 189, 189, 200, 200, 214, 214, 216, 216, 255, 255, 265, 265, 272, 272], "q = (1/2, 1/2, 0)": [34, 44, 46, 53, 54, 66, 71, 76, 77, 79, 86, 89, 98, 100, 101, 103, 138, 142, 149, 155, 158, 169, 190, 202, 209, 219, 222, 224, 227, 229, 232, 235, 254, 258, 263, 267], "q = (1/2, 1/2, 1/2)": [44, 44, 56, 56, 63, 63, 73, 73, 75, 75, 86, 86, 98, 98, 102, 102, 144, 144, 152, 152, 170, 170, 213, 213, 216, 216, 221, 221, 223, 223, 233, 233, 255, 255, 263, 263]}, "dispersion_cm-1": {"(ζ, 0, 0)": {"ζ = 0": [0, 0, 0, 35, 45, 52, 57, 64, 72, 73, 86, 87, 89, 91, 91, 104, 115, 118, 126, 145, 165, 189, 192, 196, 201, 212, 214, 219, 223, 245, 246, 250, 255, 266, 270, 272], "ζ = 1/2*": [32, 44, 44, 51, 58, 66, 71, 76, 78, 83, 83, 87, 94, 99, 104, 106, 141, 145, 146, 154, 160, 167, 191, 200, 211, 218, 218, 222, 225, 231, 232, 237, 256, 259, 263, 266], "ζ = 1": [-30, 31, 35, 38, 56, 58, 64, 67, 71, 78, 78, 83, 85, 87, 92, 105, 123, 127, 131, 139, 145, 163, 184, 192, 197, 199, 204, 209, 222, 233, 251, 255, 266, 267, 272, 273]}, "(0, ζ, 0)": {"ζ = 0": [0, 0, 0, 35, 45, 47, 52, 64, 69, 72, 73, 87, 89, 91, 92, 104, 115, 118, 135, 142, 145, 165, 189, 193, 201, 212, 214, 219, 223, 236, 246, 246, 255, 270, 272, 278], "ζ = 1/2*": [-12, 26, 35, 38, 45, 52, 55, 64, 67, 74, 75, 82, 89, 92, 94, 100, 123, 131, 131, 133, 145, 164, 186, 196, 199, 200, 211, 219, 222, 227, 249, 250, 263, 270, 272, 276], "ζ = 1": [-30, 31, 35, 38, 56, 58, 64, 67, 71, 78, 78, 83, 85, 87, 92, 105, 123, 127, 131, 139, 145, 163, 184, 192, 197, 199, 204, 209, 222, 233, 251, 255, 266, 267, 272, 273]}, "(0, 0, ζ)": {"ζ = 0": [0, 0, 0, 35, 45, 47, 52, 64, 69, 72, 84, 87, 89, 91, 92, 104, 115, 118, 126, 135, 163, 189, 193, 196, 201, 212, 214, 214, 223, 245, 246, 250, 255, 268, 270, 272], "ζ = 1/6*": [-4, 11, 22, 35, 43, 48, 52, 64, 69, 73, 85, 86, 86, 91, 93, 102, 117, 119, 126, 134, 167, 189, 193, 195, 203, 212, 214, 214, 222, 238, 249, 252, 255, 268, 271, 272], "ζ = 1/4*": [1, 16, 30, 34, 42, 48, 52, 64, 70, 74, 83, 85, 86, 91, 93, 99, 119, 120, 125, 133, 171, 189, 192, 193, 204, 212, 214, 215, 222, 234, 250, 254, 255, 267, 271, 272], "ζ = 1/2": [20, 20, 28, 28, 50, 50, 58, 58, 74, 74, 79, 79, 90, 90, 93, 93, 122, 122, 127, 127, 185, 185, 190, 190, 212, 212, 219, 219, 219, 219, 252, 252, 262, 262, 272, 272]}}, "density_of_states": {"bin_width_cm-1": 20, "percent_of_modes": [0, 3, 10, 14, 12, 5, 5, 4, 5, 8, 10, 9, 7, 7], "percent_imaginary": 0.2}, "mean_frequency_cm-1": null, "zero_point_energy_meV_per_atom": null, "vibrational_entropy_J_per_K_mol_atoms": null, "isochoric_heat_capacity_J_per_K_mol_atoms": null}, "ground_state": {"method": "r²SCAN", "program": "our DFT code", "energy_above_hull_meV_per_atom": 17, "magnetic_order": "none"}, "notes_on_the_results": {"notes": ["There are imaginary modes at 1 of the 6 wavevectors that were calculated. The lowest calculated mode is 30i cm⁻¹ at the zone-boundary point q = (1, 0, 0) ≡ (0, 1, 0). It has 40% of its kinetic energy on Sr, 36% on Bi and 18% on S, and moves the atoms mostly along c. Sr moves furthest. So the crystal would distort at 0 K, unless zero-point motion prevents it. Heat can make such a structure stable, which harmonic phonons can't show.", "The sums over the modes don't count as values, since they need every mode to be real. With every imaginary mode, which is 0.2% of all, taken as a real one of the same size, the sums over the zone give a mean frequency of 146 cm⁻¹, a zero-point energy of 27.2 meV per atom, and at 298 K an entropy of 38.4 and a heat capacity of 23.7 J/(K·mol of atoms).", "The remaining notes are on the crystal's structure and ground state.", "The crystal lies 17 meV per atom above another structure of this formula, one built by analogy with a form of SrLaCuS₃, in space group Pnma."]}, "run_times": {"this_property": ["Our DFT code, r²SCAN single point (12 atoms, 96 k-points): 11 s on 4 vCPUs (AMD EPYC).", "Our DFT code, r²SCAN single point, 55 runs: from 6 s (12 atoms, 96 k-points) to 45 s (24 atoms, 48 k-points) on 16 vCPUs, summing to 20 min.", "Our DFT code, r²SCAN DFPT permittivity and Born charges with their ground state (12 atoms, 81 k-points, 192-point k-mesh for the density and further k-points of its own for the field's response): 4.3 min on 4 vCPUs (Intel Xeon 6975P-C).", "phonopy, phonon spectrum and thermal properties from given force constants (12 atoms): 4 s on 4 vCPUs (AMD EPYC).", "phonopy, phonon density of states from given force constants (12 atoms): 3 s on 4 vCPUs (AMD EPYC).", "phonopy, phonon dispersion from given force constants (12 atoms): 2 s on 4 vCPUs (AMD EPYC).", "Together these used 5.7 vCPU-hours."]}}